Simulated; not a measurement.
{"formula": "C4H6Cl4Cu4N4", "space_group": "P2_1/c", "property": "band gap under pressure", "method": {"name": "r²SCAN+rVV10, from cells of slightly less and more volume with the shape and atoms relaxed, at 0 K", "program": "dft", "known_error": "In our tests of r²SCAN on nine mostly stiff crystals without moments, the gap's dE/d ln V was on average 1.0 eV from the measured one and its dE/dP 7 meV per GPa, though a soft crystal's error per GPa can be many times that."}, "notes": ["The remaining notes are on the crystal's structure and ground state.", "r²SCAN binds monovalent Cu in halides too weakly against divalent Cu and the metal, by 0.3 to 0.5 eV for each Cu atom in our tests against measurement. So it makes the real CuCl, CuBr and CuI unstable, and halides with less Cu too stable.", "r²SCAN+rVV10 puts Cu's and Ag's filled d levels too high, so such a compound's gap is typically 0.6 to 1.1 eV too narrow, and can close."], "caution": "Some of these results are doubtful; see the notes after them.", "values": {"gap_slope_with_pressure_meV_per_GPa": -6.3, "gap_slope_with_log_volume_eV": 0.2, "least_direct_gap_slope_with_log_volume_eV": -0.85, "hydrostatic_bulk_modulus_GPa": 32.3}, "structure": {"cell": {"a": 6.801, "b": 6.106, "c": 13.474, "beta": 97.95}, "sites": [["Cu", "4e", 0.1032, 0.0949, 0.3389], ["Cu", "4e", 0.1721, 0.1468, 0.0493], ["C", "4e", 0.3987, 0.7083, 0.3417], ["C", "4e", 0.4566, 0.6339, 0.9241], ["N", "4e", 0.3384, 0.0389, 0.4308], ["N", "4e", 0.3815, 0.1763, 0.5103], ["H", "4e", 0.2579, 0.632, 0.3527], ["H", "4e", 0.375, 0.7101, 0.7689], ["H", "4e", 0.511, 0.5811, 0.3412], ["Cl", "4e", 0.1176, 0.1946, 0.7024], ["Cl", "4e", 0.1259, 0.7168, 0.5681]], "relaxed_in": "r²SCAN+rVV10", "starting_structure": "a measured one from the Crystallography Open Database"}, "ground_state": {"method": "r²SCAN+rVV10", "program": "dft", "energy_above_hull_meV_per_atom": 222, "band_gap_eV": 0.48, "magnetic_order": "none"}, "notes_on_the_results": {"notes": ["With 2% less and more volume (steps of 0.02 in ln V), and the shape and atoms relaxed, the pressure changes by +0.66 and −0.63 GPa, which is a bulk modulus of 32.3 GPa. Each 1% of volume changes a by 0.43%, b by 0.23% and c by 0.39%, and the angles too.", "The r²SCAN+rVV10 gap changes by −5 meV when squeezed and by +3 meV when stretched, so dE/d ln V is 0.20 eV and dE/dP is −6.3 meV per GPa.", "The least direct gap changes by +16 meV when squeezed and by −18 meV when stretched, so its dE/d ln V is −0.85 eV and its dE/dP is 26.4 meV per GPa.", "A slope of under 1 eV in the volume is within the method's error, so even its sign is unsure."]}, "run_times": {"this_property": ["r²SCAN+rVV10 relaxation in a fixed cell, 9 runs (44 atoms, 72 k-points): from 36 s (7 steps) to 4.0 min (9 steps) on 16 vCPUs, summing to 14 min.", "r²SCAN+rVV10 single point with band energies, 3 runs (44 atoms, 50 k-points): from 27 s (bands at 48 k-points) to 62 s (bands at 49 k-points) on 16 vCPUs (Intel Xeon), summing to 2.1 min.", "Together these used 4.4 vCPU-hours."]}}